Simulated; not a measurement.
{"formula": "UO2Br2·3H2O", "space_group": "P2_1/c", "property": "band gap", "method": {"name": "HSE06, without phonons or spin–orbit coupling, but for the values that name the coupling", "program": "dft", "known_error": ""}, "notes": ["The change that spin–orbit coupling makes to the gap is from HSE06 made self-consistent with it.", "Coordinates of k are in the reciprocal axes of the conventional cell."], "structure": {"cell": {"a": 9.506, "b": 6.407, "c": 12.786, "beta": 91.19}, "sites": [["U", "4e", 0.244, 0.087, 0.4197], ["O", "4e", 0.0912, 0.2355, 0.4421], ["O", "4e", 0.1423, 0.7635, 0.9166], ["O", "4e", 0.2038, 0.5589, 0.0949], ["O", "4e", 0.3626, 0.2173, 0.0535], ["O", "4e", 0.4005, 0.5599, 0.9038], ["H", "4e", 0.0466, 0.7001, 0.3948], ["H", "4e", 0.2039, 0.6343, 0.383], ["H", "4e", 0.1642, 0.6964, 0.1072], ["H", "4e", 0.2523, 0.516, 0.1596], ["H", "4e", 0.3126, 0.1403, 0.1077], ["H", "4e", 0.4535, 0.2365, 0.5822], ["Br", "4e", 0.1369, 0.0185, 0.2071], ["Br", "4e", 0.3731, 0.0703, 0.8102]], "relaxed_in": "r²SCAN+rVV10", "starting_structure": "a calculated one from the Materials Project"}, "values": {"band_gap_eV": 3.36, "gap_type": "direct", "valence_top_at": "Γ", "conduction_bottom_at": "Γ", "least_direct_gap_eV": 3.36, "band_gap_with_spin_orbit_eV": 3.03, "least_direct_gap_with_spin_orbit_eV": 3.03}, "ground_state": {"method": "r²SCAN+rVV10", "program": "dft", "energy_above_hull_meV_per_atom": 0, "band_gap_eV": 2.03, "band_gap_with_spin_orbit_eV": 1.74, "magnetic_order": "none"}, "notes_on_the_results": {"notes": ["The conduction bands are as low at the zone-boundary point k = (0.5, 0.5, 0), to within 0.01 eV.", "A uranyl group also absorbs light from about 2.5 eV (Skrodzki et al., 2018, Sci. Rep. 8, 11629), by an excitation within the group, which a band gap leaves out."]}, "run_times": {"this_property": ["HSE06 single point with band energies (56 atoms, 18 k-points, bands at 9 k-points): 12 min on 32 vCPUs (Intel Xeon).", "HSE06 single point with band energies (56 atoms, 9 k-points, bands at 2 k-points): 4.6 min on 16 vCPUs (Intel Xeon).", "HSE06+SOC single point with band energies (56 atoms, 9 k-points, bands at 2 k-points): 3.4 h on 8 vCPUs (Intel Xeon).", "Together these used 35 vCPU-hours."]}}